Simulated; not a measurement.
{"formula": "TiNbNi2Si4", "space_group": "P4mm", "property": "Bader charges", "method": {"name": "r²SCAN, with Bader's analysis of the density", "program": "our DFT code", "known_error": "In our tests on over 100 crystals, our DFT code's and VASP's mean charges of an element differed by 0.01 e in the median, and by about 0.3 e at most, in perchlorates, where our DFT code's match a calculation with all the electrons."}, "notes": ["Sites are numbered by element in the order of the structure's list, and are given only where an element's atoms differ by 0.05 e or more.", "A Bader charge is not an oxidation state: in a salt it's usually smaller, and in an alloy it also counts how the atoms share the space.", "Our own script averages the atoms' charges, and gives any maximum of the density on a bond between two like atoms of a non-metal or metalloid to those atoms.", "Electrons between the atoms, as in an electride, count as an atom's unless the density has a maximum there."], "caution": "The crystal's structure or ground state is in some doubt; see the notes after the results.", "structure": {"cell": {"a": 3.56, "c": 8.547}, "sites": [["Ti", "1a", 0, 0, 0], ["Nb", "1b", 0.5, 0.5, 0.4639], ["Ni", "2c", 0.5, 0, 0.7381], ["Si", "1a", 0, 0, 0.5665], ["Si", "1b", 0.5, 0.5, 0.9064], ["Si", "2c", 0.5, 0, 0.2294]], "relaxed_in": "r²SCAN", "starting_structure": "a calculated one from the Open Quantum Materials Database"}, "values": {"mean_charges_e": {"Ti": 1.35, "Nb": 1.05, "Ni": -0.46, "Si": -0.37}, "charges_of_unlike_sites_e": {"Si1": -0.26, "Si2": -0.3, "Si3": -0.46}, "mean_basin_volumes_Å3": {"Ti": 9.8, "Nb": 13.8, "Ni": 11.8, "Si": 15.3}}, "ground_state": {"method": "r²SCAN", "program": "our DFT code", "energy_above_hull_meV_per_atom": 69, "magnetic_order": "ferromagnetic"}, "notes_on_the_results": {"notes": ["The remaining notes are on the crystal's structure and ground state.", "DFT often gives a metal weak moments that the real one lacks, so this one's may not be real."]}, "run_times": {"this_property": ["Our DFT code, r²SCAN single point with Bader charges (8 atoms, 784 k-points, spin-polarised): 2.0 min on 4 vCPUs (AMD EPYC)."]}}